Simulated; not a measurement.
{"formula": "Ti2GaN", "space_group": "P6_3/mmc", "property": "a first look at the mean thermal expansion and, from orthorhombic up, each axis's", "method": {"name": "quasi-harmonic phonons in a learned potential, starting from the crystal as relaxed in r²SCAN", "program": "the learned potential PET-OMat", "settings": {"potential": "PET-OMat"}, "run_in": "PET-OMat", "by_quantity": ["bulk modulus: PET-OMat, Reuss's bound at 300 K, on a structure that the potential relaxed and DFT didn't", "Grüneisen parameter: PET-OMat, quasi-harmonic to first order, on a structure that the potential relaxed and DFT didn't, at 300 K", "heat capacity: PET-OMat, quasi-harmonic to first order, at constant pressure, on a structure that the potential relaxed and DFT didn't, at 300 K", "linear thermal expansion: PET-OMat, quasi-harmonic to first order, on a structure that the potential relaxed and DFT didn't, at 300 K; a mean over directions", "mean linear thermal expansion: PET-OMat, quasi-harmonic to first order, on a structure that the potential relaxed and DFT didn't; a mean over directions"], "in_general": "The potential, not DFT, relaxes the crystal, whose phonons are calculated with it pulled and pushed. Grüneisen's relation gives the expansion, at the volume of 0 K. A potential's phonons can change erratically with strain. Which axis expands most is often wrong. The potential gives the forces and stresses. Our own scripts relax the crystal and take its compliance and force constants by finite differences, phonopy interpolates those, and the scripts sum over the modes.", "caveats": ["This first-order formula was chosen here over the full quasi-harmonic one because it matched measured expansions better, and this crystal may have been among those compared."]}, "values": {"mean_linear_thermal_expansion_at_300_K_by_a_learned_potential_in_10⁻⁶/K": 8.3, "mean_linear_thermal_expansion_from_300_to_1000_K_by_a_learned_potential_in_10⁻⁶/K": 9.5, "mean_Grüneisen_parameter_at_300_K_by_a_learned_potential": 1.37, "thermal_pressure_coefficient_at_300_K_by_a_learned_potential_in_MPa/K": 3.51, "Reuss_bulk_modulus_at_300_K_by_a_learned_potential_in_GPa": "137.7 (and 146.5 at 0 K without vibrations)", "heat_capacity_at_constant_pressure_at_300_K_by_a_learned_potential_in_J/(K·mol_of_atoms)": 20.7, "thermal_expansion_along_a_at_300_K_by_a_learned_potential_in_10⁻⁶/K": 12.6, "thermal_expansion_along_b_at_300_K_by_a_learned_potential_in_10⁻⁶/K": 12.6, "thermal_expansion_along_c_at_300_K_by_a_learned_potential_in_10⁻⁶/K": -0.4}, "structure": {"cell": {"a": 2.998, "c": 13.253}, "sites": [["Ti", "4f", "1/3", "2/3", 0.5869], ["Ga", "2c", "1/3", "2/3", 0.25], ["N", "2a", 0, 0, 0]], "relaxed_in": "r²SCAN", "starting_structure": "a calculated one from the Materials Project"}, "notes_on_the_results": {"notes": ["Thermal expansion, quasi-harmonic to first order, in the learned potential PET-OMat, which learned PBE. The potential itself relaxed the crystal, to 13.16 Å³ per atom, and every value here is for that structure, which DFT didn't relax. The phonons are on a dense mesh, with the crystal pulled and pushed a little. The axes are those of its cell in P6_3/mmc, with a = 3.02 and c = 13.34 Å. The values along them are very unsure: the length of our pulls alone can part two equivalent directions by 10 × 10⁻⁶/K, as it did when hcp Zr was treated as orthorhombic. It leaves out electrons, spins, defects, melting and other changes of phase, and any anharmonicity beyond the modes' shift with strain.", "At 300 K the mean linear coefficient is 8.3 × 10⁻⁶/K: 12.6 across c and −0.4 along c. The mean coefficient is 3.7 at 100 K, 6.9 at 200 K, 9.0 at 400 K, 9.3 at 500 K, 9.7 at 700 K, 9.9 at 1000 K and 9.9 at 1300 K, and averages 9.5 from 300 to 1000 K. The modes and the stiffness are kept as at 0 K, so a real crystal's coefficient usually rises further when hot.", "At 300 K the coefficient is the mean Grüneisen parameter, 1.37, times the heat capacity, 2.57 J/(K cm³), over three times the bulk modulus, 141.2 GPa by Reuss's bound, all at the volume that zero-point motion gives at 0 K. The first two multiply to the thermal pressure coefficient, by which the pressure rises at fixed volume: 3.51 MPa/K.", "The lowest third of the modes, at 141 cm⁻¹ on average and with 67% of their kinetic energy on Ga, have a Grüneisen parameter of 1.21, and add 2.9 × 10⁻⁶/K to the mean coefficient. For the middle third (256 cm⁻¹, 89% on Ti) those are 1.55 and 3.4, and for the highest (509 cm⁻¹, 68% on N) 1.34 and 2.1.", "If the cell were held, the thermal pressure would grow by 4.10 across c and 2.20 along c, in MPa/K. The compliances that turn that into strain, at the volume of 0 K, are S₁₁ + S₁₂ = 3.82, S₁₃ = −1.38 and S₃₃ = 4.97 per TPa.", "Zero-point motion changes the static crystal's volume by +0.65%, and warming to 300 K by a further +0.44%. That takes the bulk modulus from the static crystal's 146.5 GPa to 137.7. The heat capacity at 300 K is 20.5 J/(K·mol of atoms) at constant volume, and 20.7 at constant pressure."], "on_the_method": {"caveats": ["The phonons are on a dense mesh, with the crystal pulled and pushed a little. The axes are those of its cell in P6_3/mmc, with a = 3.02 and c = 13.34 Å. The values along them are very unsure: the length of our pulls alone can part two equivalent directions by 10 × 10⁻⁶/K, as it did when hcp Zr was treated as orthorhombic. It leaves out electrons, spins, defects, melting and other changes of phase, and any anharmonicity beyond the modes' shift with strain."]}}, "run_times": {"this_calculation": ["The learned potential PET-OMat, relaxation (8 atoms): 11 s on 4 vCPUs (Intel Xeon).", "The learned potential PET-OMat, relaxation, and quasi-harmonic phonons in supercells (8-atom unit cell): 2.0 min on 4 vCPUs (Intel Xeon).", "Together these used 8.7 vCPU-minutes."]}}